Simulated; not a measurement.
{"formula": "Lu2Si2O7", "space_group": "C2/m", "property": "point defect", "of": {"defect": "Mg on Lu's site"}, "method": {"name": "HSE06 supercell at one k-point, with the atoms relaxed from where r²SCAN left them after a search in PBEsol, and corrected for its size, with r²SCAN's changes of energy in a larger supercell of 132 atoms", "program": "VASP 6.6.1, with our DFT code for the band gap and the permittivities, and pydefect 0.10.1 for the correction", "known_error": "Only two deep acceptors' levels were checked, which were 0.06 and 0.13 eV deeper than measured; it binds localised holes less deeply than our study in r²SCAN, by up to 2 eV in the widest gaps; those tests had no larger supercell and no relaxation in the hybrid."}, "notes": ["Charges from +3 to −1 were calculated, in a supercell of 66 atoms whose images lie 9.5 Å apart. There, at one mean-value k-point, away from Γ, VASP relaxed 31 defect structures with PBEsol, and then, with r²SCAN, the best at each charge that the defect held. A relaxation stops, often at its first step in the second functional, once it is predicted to gain under 4 meV more in the first or 8 meV in the second, and that gain is counted. One that runs out of steps may have up to 50 meV left. The size correction (after Kumagai and Oba) uses a static permittivity of 7.8 to 9.3 by axis.", "This Mg has no valence electron left to give once the defect's charge is −1, so at +1 the further holes are on the host's atoms, some of which may have formed a new bond. Only the nearest neighbours are listed, so longer bonds may be left out.", "The remaining notes are on the crystal's structure and ground state.", "The gap in r²SCAN is typically 20 to 30% too narrow, by our tests."], "caution": "Some of these results are doubtful; see the notes after them.", "values": {"host_band_gap_eV": 6.54, "stable_charges": [2, 1, 0, -1], "further_charges_may_be_stable": true, "transition_levels": [{"charges": "+2/+1", "above_valence_band_eV": 0.32, "below_conduction_band_eV": 6.21}, {"charges": "+1/0", "above_valence_band_eV": 0.43, "below_conduction_band_eV": 6.11}, {"charges": "0/-1", "above_valence_band_eV": 0.93, "below_conduction_band_eV": 5.61}], "capture_of_a_carrier": {"charge_before": 0, "captures": "electron", "zero_phonon_line_eV": 5.61, "relaxation_energy_eV": 1.42, "mean_phonon_energy_meV": 71, "huang_rhys_factor": 19.9, "classical_barrier_to_nonradiative_capture_eV": 3.08, "emission_peak_if_radiative_eV": 4.19, "emission_width_at_300_K_eV": 0.8}}, "structure": {"cell": {"a": 6.758, "b": 8.831, "c": 4.727, "beta": 102.09}, "sites": [["Lu", "4g", 0, 0.3076, 0], ["Si", "4i", 0.22, 0, 0.4113], ["O", "2c", 0, 0, 0.5], ["O", "4i", 0.3846, 0, 0.7153], ["O", "8j", 0.2362, 0.1515, 0.2197]], "relaxed_in": "r²SCAN", "starting_structure": "a measured one from the Crystallography Open Database"}, "ground_state": {"method": "r²SCAN", "program": "our DFT code", "energy_above_hull_meV_per_atom": 0, "magnetic_order": "none"}, "notes_on_the_results": {"notes": ["VASP then relaxed the perfect cell and six of the defect's structures in HSE06, on the same lattice. The perfect cell's atoms moved by up to 0.01 Å, which gained 0.01 eV, and the defect's structures were given the same moves beforehand. The valence-band top is the perfect cell's highest level, moved by r²SCAN's step from its k-point to the true top, and the gap of 6.5 eV is HSE06's by our DFT code.", "With r²SCAN, VASP also relaxed the states that are stable or nearly so in a larger supercell, of 132 atoms whose images lie 12.6 Å apart, and corrected them likewise. That changed their energies by −0.02 eV at 0 and 0.00 eV at −1. HSE06 wasn't run in that cell, and its energies at those charges are given the same changes.", "As the Fermi level rises through the gap, the defect's charge goes from +2 to +1, then 0, then −1. (+2/+1) lies 0.32 eV above the valence-band top and 6.21 eV below the conduction-band bottom. (+1/0) lies 0.43 eV above the valence-band top and 6.11 eV below the conduction-band bottom. (0/−1) lies 0.93 eV above the valence-band top and 5.61 eV below the conduction-band bottom.", "Counting from the valence-band top, the study from r²SCAN's energies, in the same gap, has (0/−1) at 1.60 eV. That study's energy at a charge of 0 isn't plain r²SCAN's, whose self-interaction tends to spread a carrier. The trapped hole's energy is taken from its orbital, as calculated in the same structure without that carrier.", "At a charge of −1, it has 6 O at 2.11 to 2.26 Å, where Lu had 6 O at 2.20 to 2.28 Å. At a charge of 0, with one unpaired electron and 71% of the atoms' spin on one O, it has 6 O at 2.05 to 2.32 Å, where Lu had 6 O at 2.20 to 2.28 Å. At a charge of +1, it has 6 O at 2.03 to 2.37 Å, where Lu had 6 O at 2.20 to 2.28 Å, and lies 0.4 Å off the site, and one O atom has moved 1.1 Å off its site. At a charge of +2, with one unpaired electron and 91% of the atoms' spin on two O, it has 5 O at 1.96 to 2.14 Å, where Lu had 6 O at 2.20 to 2.28 Å (of which 1 O is now 3.14 Å away), and lies 0.6 Å off the site, and one O atom has moved 2.1 Å off its site.", "The defect's own relaxation in HSE06 gained 0.12 eV at +3, 0.43 eV at +2, 0.05 eV at +1, 0.42 eV at 0 and 0.00 eV at −1. With self-interaction taken out, the study in r²SCAN traps a hole 1.60 eV from the valence-band top, at a charge of 0. Methods can differ by half an eV or more on such a carrier, even on one structure.", "At a charge of 0 the defect can capture an electron from the conduction-band bottom, which frees 5.61 eV. The atoms then move, by 3.1 amu^½ Å in mass-weighted distance, and give 1.42 eV to phonons, so the emission peaks at 4.19 eV. Of that relaxation, 0.39 eV is the correction for the cell's size, mostly for the ions' polarisation beyond it. The motion and its forces are only those within the cell. By the forces that set off that motion, the phonons' mean energy is 71 meV, and so the Huang–Rhys factor is 20. That makes the band 0.75 eV wide at half its height in the cold, and 0.80 eV at 300 K. The two states' parabolas cross 3.1 eV up, which is the classical barrier to capture without light. Any error in HSE06's gap passes into these energies. Stiff modes rule the phonons' mean energy, so the Huang–Rhys factor is a lower bound. In our one test, HSE06 put the emission of C in GaN 0.6 eV too low.", "At a charge of 0 at least one starting structure didn't settle, or rearranged the whole cell, and is left out.", "No starting structure put a second hole into the first one's distortion, so a state with two may lie lower than any here, which would deepen its level or add one.", "The charge +1 is stable by only 0.05 eV, which is within this method's error, so it may not be stable at all. In the study in r²SCAN, the last hole at a charge of +1 is bound hardly more deeply, if at all, than one that traps itself in the perfect crystal, which gains 0.83 eV with its self-interaction avoided. So it may belong or pass to the host, and that charge may not be stable. HSE06 often makes so wide a gap too narrow, by a few tenths of an eV or, in the widest, by over 2 eV, so levels may lie further from one edge or both than is given, and one just inside the true gap may be missed."]}, "run_times": {"this_property": ["Our DFT code, r²SCAN single point (11 atoms, 75 k-points): 6 s on 4 vCPUs (Intel Xeon 6975P-C).", "Our DFT code, HSE06 single point with band energies (11 atoms, 36 k-points, bands at 4 k-points): 41 s on 16 vCPUs (AMD EPYC).", "Our DFT code, r²SCAN single point with band energies (11 atoms, 144 k-points, bands at 4 k-points): 12 s on 4 vCPUs (AMD EPYC).", "Our DFT code, r²SCAN DFPT Γ-point phonons, permittivity and Born charges with their ground state (11 atoms, 75 k-points, further k-points of its own for the field's response): 27 s on 16 vCPUs (AMD EPYC).", "pydefect, finite-size charge corrections, 47 runs: 2 to 4 s each on 4 vCPUs, summing to 1.8 min.", "Its runs, timed or not, include those on the perfect crystal, and the semilocal search for the defect's structures."]}}